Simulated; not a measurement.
{"formula": "CaPdGe2", "space_group": "Immm", "property": "relaxed structure and formation energy", "method": {"name": "r²SCAN", "program": "dft", "known_error": "On alloys and other crystals with few anions or none in our tests, it missed measured formation enthalpies by 0.05 eV per atom and volumes by 1.5% on average. Its competing phases and elements may have used any of our builds. Put on one zero, their energies agreed within 0.13 meV per atom in nine of ten, but about one magnetic run in fifty ended in another state."}, "notes": ["A learned potential took the relaxation's first steps, and DFT finished it. No distortion of lower symmetry was looked for, except any that an order of spins or orbitals brings, so the crystal may be unstable against one.", "The hull is built from a list of measured and predicted phases of these elements, in the same method. Most of those were relaxed by a learned potential and then loosely by DFT, which in a few left the potential's cell as it was.", "In our tests the cohesive energies of 22 transition metals missed by 0.4 eV per atom on average, and a compound carries its elements' errors in proportion.", "The states at the Fermi level are averaged over about 0.1 eV.", "A label such as Ca1 counts that element's sites, in the structure's order.", "The formation energy is relative to fcc Ca, fcc Pd (ferromagnetic in r²SCAN, unlike the real metal; the moments lower that metal by about 10 meV per Pd atom) and diamond Ge."], "structure": {"cell": {"a": 4.427, "b": 8.913, "c": 16.048}, "sites": [["Ca", "4g", 0, 0.2401, 0], ["Ca", "4i", 0, 0, 0.2027], ["Pd", "8l", 0, 0.2502, 0.3503], ["Ge", "4i", 0, 0, 0.421], ["Ge", "4j", 0.5, 0, 0.0749], ["Ge", "8l", 0, 0.3526, 0.1937]], "relaxed_in": "r²SCAN", "before_relaxation": {"source": "a guess, made by putting other elements into another crystal's structure, and relaxing or resizing it with learned potentials", "space_group": "Immm", "cell": {"a": 4.437, "b": 8.875, "c": 16.14}, "sites": [["Ca", "4g", 0, 0.2397, 0], ["Ca", "4i", 0, 0, 0.203], ["Pd", "8l", 0, 0.2502, 0.3509], ["Ge", "4i", 0, 0, 0.4212], ["Ge", "4j", 0.5, 0, 0.0746], ["Ge", "8l", 0, 0.3534, 0.1934]]}}, "values": {"formation_energy_eV_per_atom": -0.648, "energy_above_hull_meV_per_atom": 29, "cohesive_energy_eV_per_atom": 4.13, "band_gap_eV": 0.0, "states_at_fermi_level_per_eV_per_atom": 0.34, "unenhanced_sommerfeld_coefficient_mJ_per_K2_per_mol_of_atoms": 0.81, "density_g_per_cm3": 6.12, "volume_Å3_per_atom": 19.79, "magnetic_order": "none", "dimensions_of_bonding": 3, "is_polar": false, "nearest_neighbours_Å": {"Ge–Ge": 2.41, "Pd–Ge": 2.5, "Ca–Ge": 3.02}, "neighbours": {"Ca1": "10 Ge (2 at 3.27, 4 at 3.31 and 4 at 3.45 Å), 4 Pd at 3.27 Å and 2 Ca at 3.89 Å", "Ca2": "9 Ge at 3.02 to 3.50 Å, 6 Pd at 3.25 Å and 2 Ca at 3.89 Å", "Pd": "5 Ge (3 at 2.50, 1 at 2.53 and 1 at 2.67 Å) and 5 Ca (3 at 3.25 and 2 at 3.27 Å)", "Ge1": "2 Pd at 2.50 Å, 1 Ge at 2.54 Å and 5 Ca (4 at 3.45 and 1 at 3.50 Å) [4 more Ge at 3.16 Å]", "Ge2": "1 Ge at 2.41 Å, 2 Pd at 2.53 Å and 6 Ca (2 at 3.02 and 4 at 3.31 Å)", "Ge3": "3 Pd (2 at 2.50 and 1 at 2.67 Å), 1 Ge at 2.63 Å and 4 Ca (2 at 3.06, 1 at 3.15 and 1 at 3.27 Å) [2 more Ge at 3.16 Å]"}, "shortest_distances_of_other_pairs_Å": {"Pd–Pd": 3.91}, "lowest_mixture_of_other_formulas": [{"formula": "Ca2PdGe3", "space_group": "P6/mmm", "share_of_atoms": 0.5, "formation_energy_eV_per_atom": -0.746}, {"formula": "CaPd2Ge2", "space_group": "I4/mmm", "share_of_atoms": 0.417, "formation_energy_eV_per_atom": -0.729, "structure_is_from": "the Materials Project"}, {"formula": "Ge", "share_of_atoms": 0.083}], "energy_above_that_mixture_meV_per_atom": 29}, "notes_on_the_results": {"notes": ["Another structure of this formula, one built by analogy with a form of CaNiGe₂, in space group Cmcm, lies 6 meV per atom above the crystal.", "The relaxed crystal is itself among the listed phases, one built by analogy with a form of CaPtGe₂.", "No lower state came from starting with parallel or opposed spins."]}, "run_times": {"relaxation_and_ground_state": ["The learned potential PET-MAD, first guess at the structure, which DFT may not use (16 atoms): 9 s on 4 vCPUs (Intel Xeon).", "r²SCAN single point, 3 runs (16 atoms): from 31 s (120 k-points, light settings) to 43 s (45 k-points, spin-polarised) on 4 vCPUs (Intel Xeon), summing to 1.8 min.", "r²SCAN single point, 8 runs: from 10 s to 29 s (both of those: 16 atoms, 120 k-points, spin-polarised, light settings) on 16 vCPUs, summing to 2.7 min.", "r²SCAN relaxation (16 atoms, 135 k-points, 5 steps): 21 s on 16 vCPUs (Intel Xeon).", "r²SCAN single point with band energies (16 atoms, 135 k-points, bands at 123 k-points): 25 s on 16 vCPUs (Intel Xeon).", "Together these used 63 vCPU-minutes."]}}